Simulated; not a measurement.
{"formula": "Na2ThUN4", "space_group": "P2/m", "property": "refractive index and optical absorption", "method": {"name": "r²SCAN by independent particles, moved to HSE06's gap, without excitons, local fields, phonons or spin–orbit coupling", "program": "dft", "known_error": "In our tests on 54 crystals with direct gaps over 1.2 eV, it missed the refractive index measured below the gap by 3% on average, while Abbe numbers were about a quarter too high, and absorption near the edge was often only half the measured."}, "notes": ["The onsets share the error of HSE06's gap. In our three tests on gaps that end in an empty f level, HSE06 without spin–orbit coupling lay 0 to 1.1 eV above the measured optical gap.", "Coordinates of k are in the reciprocal axes of the conventional cell.", "The remaining notes are on the crystal's structure and ground state.", "In our tests against measurement, r²SCAN bound U₂N₃ too strongly, by 0.12 to 0.15 eV per atom, though it had UN's formation energy right.", "The gap in r²SCAN is typically 20 to 30% too narrow, by our tests.", "With spin–orbit coupling a gap in r²SCAN is usually too narrow, so it needn't be nearer the real one than the gap without."], "caution": "Some of these results are doubtful; see the notes after them.", "structure": {"cell": {"a": 5.995, "b": 3.605, "c": 6.207, "beta": 110.2}, "sites": [["Na", "1a", 0, 0, 0], ["Na", "1f", 0, 0.5, 0.5], ["Th", "1e", 0.5, 0.5, 0], ["U", "1g", 0.5, 0, 0.5], ["N", "2m", 0.3174, 0, 0.7366], ["N", "2n", 0.3122, 0.5, 0.2887]], "relaxed_in": "r²SCAN", "starting_structure": "a calculated one from the Alexandria database"}, "values": {"refractive_index_at_long_wavelengths": 2.5, "electronic_permittivity": 6.25, "refractive_index_at_589_nm": 2.69, "refractive_index_at_589_nm_by_polarisation": {"nearly perpendicular to the bc plane": 2.3, "along b": 2.84, "at 5° from c": 2.89}, "birefringence_at_long_wavelengths": 0.497, "birefringence_at_589_nm": 0.594, "abbe_number": null, "onset_of_direct_absorption_at_1_per_μm_eV": 2.69, "onset_above_band_gap_eV": 0.37, "onset_of_direct_absorption_at_10_per_μm_eV": 3.17, "direct_absorption_at_589_nm_per_μm": 0, "efficiency_of_an_ideal_solar_cell_0.5_μm_thick_by_direct_absorption_percent": 8.3}, "ground_state": {"method": "r²SCAN", "program": "dft", "energy_above_hull_meV_per_atom": 0, "magnetic_order": "none"}, "notes_on_the_results": {"notes": ["Every transition is moved up by 0.99 eV, which makes the least direct gap 2.43 eV, as in HSE06. The band gap in HSE06 is 2.33 eV, and without phonons nothing is absorbed between the two.", "The transition across r²SCAN's least direct gap, at the zone-boundary point k = (0.5, 0, 0), is forbidden or nearly so: its Kane energy 2|p|²/m is under 0.01 eV. The first transition at that point whose mean Kane energy is 1 eV or more lies 2.97 eV higher.", "Some polarisation reaches 1 per μm at 2.66 eV, and at 2.81 eV all of them do, a spread of 0.15 eV. The first polarisation lies nearly perpendicular to the bc plane and the last at 25° from c, 60° apart.", "Up to 9 eV, the mean ε₂, smoothed by 0.1 eV, has peaks of 5.9 at 3.6 eV, 6.2 at 4.5 eV and 6.8 at 7.1 eV.", "The mean index rises by 0.2145 from 656 to 486 nm, for an Abbe number of 7.9, which doesn't count, since the crystal absorbs at or near those wavelengths.", "Sunlight (AM1.5G) offers 8.6 mA/cm² above the band gap of 2.33 eV, of which a film 500 nm thick on a mirror, with no reflection at its front, absorbs 4.5 by direct transitions. With only the radiative loss of a perfect absorber with that gap, a film's efficiency would be 8.3%.", "With an empty 5f shell, the real absorption can begin far under HSE06's gap. UO₃'s begins about 1 eV under it (Wei et al., Chem. Sci. 16, 6744, 2025), and uranyl salts absorb from 2.5 eV (Skrodzki et al., Sci. Rep. 8, 11629, 2018), though our HSE06 gives UO₂F₂ a gap of 5.0 eV. If p, d or f levels of uranium form a band edge, spin–orbit coupling mixes them, which can brighten a weak or forbidden transition, though not one that parity forbids, and can shrink the spread between polarisations. r²SCAN misplaces the f levels of uranium, so the transitions from or to them are unreliable.", "Spin–orbit coupling, which is left out, narrows the least direct gap by 0.17 eV, and may move the onsets by as much. A solar cell's efficiency could be far from this one."]}, "run_times": {"this_property": ["HSE06 single point with band energies (8 atoms, 128 k-points, bands at 2 k-points): 52 s on 16 vCPUs (AMD EPYC).", "r²SCAN single point with independent-particle optics (8 atoms, 140 k-points, 70-point k-mesh for the optics, 83 bands, k·p interpolation between the k-points): 59 s on 4 vCPUs (Intel Xeon).", "r²SCAN single point with independent-particle optics (8 atoms, 140 k-points, 1 k-point for the optics, 36 empty bands): 20 s on 4 vCPUs (Intel Xeon).", "Together these used 19 vCPU-minutes."]}}